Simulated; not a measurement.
{"formula": "YInS3", "space_group": "P2_1/m", "property": "orbital make-up of the electronic states", "method": {"name": "r²SCAN+rVV10, with Löwdin's projections of the states", "program": "our DFT code", "known_error": "In our tests on 61 crystals, our DFT code and VASP agreed within 0.05 eV on a centre and 1 point on a share nine times in ten, but another choice of orbitals often changes a share by 10 to 60% of itself, and typically moves a centre by 0.1 eV, or by 0.3 for an early metal's d and 0.7 for a metal's p."}, "notes": ["Our DFT code projects the states on free atoms' orbitals, made orthogonal by Löwdin's method, and our own script averages over energy, so counts and shares are approximate.", "A shell's centre is the mean energy of the middle 80% of its filled states, over all its element's atoms, and its marks are the means around their 10% and 90% points. Its count includes its share of the bonds, so a formally empty shell has one too.", "Energies are from the valence-band top, and states are counted down to −17 eV. A shell may have gaps between its marks, so its centre is a mean and needn't be a level. Weight in a distant band can pull a mark far out, and the centre too.", "The shares of the highest filled and the lowest empty state are means over any states that are degenerate with them. Those within 0.3 eV can differ, since a flatter band nearby can outweigh that state.", "The rest of the states lies in shells that aren't named, such as most elements' outer s, or in no orbital, as between the atoms. Most metals' empty p shells aren't projected on, so their neighbours' counts and shares take in part of that weight.", "The d shell of Y is wide enough to take in part of the neighbours' states, so its weight in the filled states can be too high.", "These states are calculated without spin–orbit coupling, which would split In 5p.", "The remaining notes are on the crystal's structure and ground state.", "The gap in r²SCAN+rVV10 is typically 20 to 30% too narrow, by our tests."], "structure": {"cell": {"a": 6.703, "b": 4.049, "c": 10.337, "beta": 103.45}, "sites": [["Y", "2e", 0.0178, 0.25, 0.334], ["In", "2e", 0.479, 0.25, 0.8231], ["S", "2e", 0.2149, 0.25, 0.5923], ["S", "2e", 0.6863, 0.25, 0.107], ["S", "2e", 0.8098, 0.25, 0.7706]], "relaxed_in": "r²SCAN+rVV10", "starting_structure": "a calculated one from the Alexandria database"}, "values": {"filled_shells": {"Y 4d": {"electrons_per_atom": 1.7, "centre_eV": null, "lower_mark_eV": null, "upper_mark_eV": -0.7}, "In 5s": {"electrons_per_atom": 0.9, "centre_eV": -5.99, "lower_mark_eV": -12.2, "upper_mark_eV": -3.5}, "In 5p": {"electrons_per_atom": 1.5, "centre_eV": null, "lower_mark_eV": null, "upper_mark_eV": -1.6}, "S 3p": {"electrons_per_atom": 4.7, "centre_eV": -1.63, "lower_mark_eV": -3.8, "upper_mark_eV": -0.4}}, "shares_within_0.3_eV_of_the_valence_band_top_percent": {"S 3p": 93, "Y 4d": 4, "In 5p": 1, "the rest": 2}, "shares_within_0.3_eV_of_the_conduction_band_bottom_percent": {"In 5s": 38, "Y 4d": 25, "S 3p": 24, "In 5p": 4, "the rest": 10}, "shares_of_the_highest_filled_state_percent": {"S 3p": 95, "In 5p": 1, "Y 4d": 1, "the rest": 2}, "shares_of_the_lowest_empty_state_percent": {"In 5s": 38, "Y 4d": 26, "S 3p": 22, "In 5p": 4, "the rest": 9}}, "ground_state": {"method": "r²SCAN+rVV10", "program": "our DFT code", "energy_above_hull_meV_per_atom": 81, "magnetic_order": "none"}, "notes_on_the_results": {"notes": ["Part of Y 4d lies far down, among the s bands, which pull its lower mark down to −11.2 eV, and can pull its centre too, which comes out at −2.91 eV, so neither is given as a value.", "Part of In 5p lies far down, among the s bands, which pull its lower mark down to −11.9 eV, and can pull its centre too, which comes out at −5.41 eV, so neither is given as a value."]}, "run_times": {"this_property": ["Our DFT code, r²SCAN+rVV10 single point with density of states (10 atoms, 72 k-points, 756-point k-mesh for the density of states): 21 s on 16 vCPUs (AMD EPYC)."]}}